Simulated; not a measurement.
{"formula": "Tl2CuPa2S6", "space_group": "C2/m", "property": "band gap", "method": {"name": "HSE06, without phonons or spin–orbit coupling", "program": "dft", "known_error": "We have no test on such magnets, and in our tests on four magnetic dioxides of actinides HSE06 missed the measured gap by 0.3 eV on average."}, "notes": ["Spin–orbit coupling, which is left out, may narrow or close this gap.", "In our tests on 202 insulators with thallium, it took 0.15 eV off the gap in the median, and up to 1.0.", "HSE06 with spin–orbit coupling isn't set up here for magnets.", "Coordinates of k are in the reciprocal axes of the conventional cell.", "The remaining notes are on the crystal's structure and ground state.", "Few compounds of Pa have been made, so a missing competing phase is likelier than usual.", "A partly filled 5f shell has several states in r²SCAN, and a calculation can end in one that is up to 0.1 eV per atom above the lowest, with another gap and another ranking of the magnetic orders.", "r²SCAN puts the filled 5f levels of protactinium too high and the empty ones too low, so the real gap may be much wider than r²SCAN's.", "The ground state's two gaps alone don't show whether spin–orbit coupling has inverted the bands.", "r²SCAN+rVV10 can choose the wrong magnetic order, or give one to a crystal that really has none."], "caution": "The crystal's structure or ground state is in some doubt; see the notes after the results.", "structure": {"cell": {"a": 6.562, "b": 12.59, "c": 7.664, "beta": 104.52}, "sites": [["Tl", "4g", 0, 0.1445, 0], ["Cu", "2c", 0, 0, 0.5], ["Pa", "4h", 0, 0.3357, 0.5], ["S", "4i", 0.2451, 0, 0.3458], ["S", "8j", 0.2505, 0.1962, 0.7172]], "relaxed_in": "r²SCAN+rVV10", "starting_structure": "a calculated one from the Alexandria database"}, "values": {"band_gap_eV": 0.99, "gap_type": "direct", "valence_top_at": "zone-boundary point k = (0.5, 0.5, −0.5)", "conduction_bottom_at": "zone-boundary point k = (0.5, 0.5, −0.5)", "least_direct_gap_eV": 0.99, "band_gap_with_spin_orbit_eV": null, "sizes_of_the_largest_moments_within_atomic_spheres_μB": {"Pa": 0.44}}, "ground_state": {"method": "r²SCAN+rVV10", "program": "dft", "energy_above_hull_meV_per_atom": 88, "band_gap_eV": 0.34, "band_gap_with_spin_orbit_eV": 0.22, "magnetic_order": "ferromagnetic", "kind_of_order_is_decided_in_this_method": false}, "notes_on_the_results": {"notes": ["Both edges belong to the majority spin.", "The remaining notes are on the crystal's structure and ground state.", "The ground state's moments on protactinium are the spins alone, without the orbital moments that spin–orbit coupling brings. The real moments on protactinium, and their order, may be quite different, or they may vanish.", "The magnetic order is undecided, since an order that lay near or below parallel spins in rougher runs has no final run on this structure.", "A distortion to a lower symmetry strains the crystal by up to 0.8% and shifts atoms by up to 0.05 Å, which is averaged out in the structure that is given."]}, "run_times": {"this_property": ["HSE06 single point with band energies (11 atoms, 36 k-points, bands at 9 k-points, spin-polarised): 8.1 min on 16 vCPUs (Intel Xeon).", "PBEsol+U single point (11 atoms, 12 k-points, spin-polarised): 2.2 min on 4 vCPUs (Intel Xeon).", "HSE06 single point (11 atoms, 36 k-points, spin-polarised): 4.9 min on 16 vCPUs (Intel Xeon).", "Together these used 3.6 vCPU-hours."]}}